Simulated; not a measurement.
{"material": "amorphous Si₈₈B₁₂ oxynitride with 79% N", "family": "silicate glasses and oxynitrides", "design": {"base": "Si", "second": "B", "second_percent": 12, "third": null, "third_percent": 0, "fourth": null, "fourth_percent": 0, "nitrogen": 79}, "nominal_atomic_percent": {"B": 5.02, "N": 45.96, "O": 12.22, "Si": 36.81}, "method": "One cell of this glass, which learned potentials quenched from the melt and DFT then relaxed. One cell's values scatter about the glass's. Springs kept the hot anions from pairing. So fast a quench leaves more disorder than a real glass has, and the composition may really crystallise or unmix. VASP then calculated the cells in r²SCAN+rVV10 at one k-point, without spin. A cell counts as relaxed if no force is over 0.15 eV/Å. A learned potential proposes how the ions follow a strain or a field, and directions in which it slides are pinned. That can leave one cell's modulus a fifth too high. The moduli are Voigt's averages, an upper bound. Neighbours are counted within 1.32 times the cation's usual distance to its three nearest anions, and their means are over the cations. The mean bond length averages each kind of bond's median. The formation energy is from the elements' crystals and molecules, whose runs had their own cutoff and k-meshes, with no correction. The electrons' responses are plain r²SCAN's. The spectrum is of independent electrons on a finer mesh, with the empty bands raised by HSE06's shift. Tauc's line is fitted where α is 30,000 to 200,000 per cm, and no gap is given where it ends well below the cells' lowest transitions. The index is at 633 nm, from ε∞ in a finite field, with that spectrum's dispersion.", "check_against_measurements": {"summary": "Against measurements on dense films and bulk glasses of oxides and oxynitrides, this method's mean error, and its root-mean-square error in a change, were: density 1% low and 5% (45 cases); Young's modulus 18% low and 21% (29 cases); index 1% high and 3% (34 cases); dielectric constant κ 3% low and 37% (76 cases); Tauc gap 13% low and 23% (31 cases, and 1 with no value). Over amorphous materials of all sorts, they were 1% high and 2% for 50 bond lengths, and 1% high and 13% for 53 coordination numbers. No formation energy or thermal conductivity was compared.", "properties": {"density": {"bar": "met", "least_change_taken_as_resolved": "12%"}, "Young's modulus": {"bar": "missed, with an error in a change of 21% (23% among films), against a bar of 11% and 64% for predicting no change", "least_change_taken_as_resolved": "26%"}, "refractive index": {"bar": "missed, with an error in a change of 4.1% among films, against a bar of 3.5% and 19% for predicting no change", "least_change_taken_as_resolved": "7%"}, "dielectric constant κ": {"bar": "missed, with an error in a change of 37% (45% among films), against a bar of 15% and 90% for predicting no change", "least_change_taken_as_resolved": "57%"}, "Tauc gap": {"bar": "missed, with an error in a change of 23%, against a bar of 9% and 39% for predicting no change", "least_change_taken_as_resolved": "26%"}, "mean bond length": {"bar": "missed, with an error in a change of 2.7% among films, against a bar of 2% and 22% for predicting no change", "least_change_taken_as_resolved": "4%"}, "mean coordination number": {"bar": "missed, with an error in a change of 13% (15% among films), against a bar of 10% and 69% for predicting no change", "least_change_taken_as_resolved": "17%"}}}, "atoms_in_the_cell": {"B": 5, "N": 45, "O": 12, "Si": 36}, "density_g_per_cm3": 2.88, "youngs_modulus_gpa": 223.409, "mean_coordination": 3.927, "mean_bond_length_angstrom": 1.695, "formation_energy_ev_per_atom": -1.37, "static_dielectric_constant": 7.362, "refractive_index": 1.937, "tauc_gap_ev": 4.389, "bulk_modulus_gpa": 144.606, "shear_modulus_gpa": 89.903, "electronic_dielectric_constant": 3.65, "hse06_gap_between_levels_at_gamma_ev": 3.769, "failures": [], "structure_from_the_learned_potential": {"cubic_cell_side_angstrom": 10.298, "positions_angstrom": {"B": [[7.922, 8.577, 5.498], [9.521, 2.482, 9.432], [2.409, 5.734, 5.638], [8.243, 1.759, 7.444], [7.713, 9.669, 7.614]], "N": [[1.877, 1.738, 1.143], [8.651, 8.39, 2.252], [0.602, 8.234, 3.489], [6.324, 3.984, 9.851], [0.314, 6.553, 8.975], [4.047, 5.839, 5.214], [5.085, 0.761, 5.671], [4.017, 2.894, 0.387], [9.758, 5.583, 1.098], [6.191, 8.996, 1.059], [8.764, 7.492, 5.183], [7.695, 9.688, 4.609], [9.471, 5.278, 6.36], [0.452, 3.269, 2.671], [9.562, 3.88, 9.024], [8.027, 3.108, 7.039], [4.343, 0.792, 2.131], [7.272, 8.526, 6.841], [7.237, 2.22, 4.62], [3.359, 7.719, 3.407], [1.813, 4.491, 4.914], [0.15, 9.07, 0.321], [4.65, 1.788, 8.271], [1.566, 6.992, 5.366], [6.872, 5.101, 5.206], [2.545, 7.521, 8.897], [5.753, 3.285, 2.301], [8.101, 3.583, 2.075], [6.105, 0.961, 10.247], [5.406, 3.513, 6.356], [7.605, 0.636, 6.923], [2.363, 5.107, 7.143], [9.698, 1.598, 0.223], [7.007, 6.108, 1.521], [7.184, 0.793, 2.463], [9.913, 0.371, 2.632], [2.301, 5.277, 2.303], [4.309, 7.187, 0.891], [9.247, 5.749, 3.567], [1.878, 4.61, 9.94], [3.329, 9.936, 10.027], [5.371, 8.559, 8.819], [8.026, 9.593, 9.053], [5.746, 6.046, 7.572], [4.762, 8.269, 5.92]], "O": [[9.234, 1.546, 8.381], [3.219, 2.936, 3.242], [2.956, 2.395, 6.25], [1.708, 7.159, 1.041], [0.496, 2.953, 6.81], [3.189, 10.099, 7.365], [7.941, 6.047, 9.202], [5.823, 7.407, 3.379], [0.295, 9.488, 8.321], [2.004, 9.596, 2.096], [2.155, 1.933, 8.878], [2.651, 9.686, 4.957]], "Si": [[3.934, 9.789, 5.946], [4.508, 2.135, 6.605], [9.449, 5.489, 9.593], [1.895, 3.622, 6.356], [1.984, 3.973, 3.35], [2.382, 2.904, 10.188], [7.128, 2.423, 2.936], [0.02, 7.072, 4.574], [4.59, 7.283, 4.475], [1.909, 5.871, 8.582], [2.072, 8.309, 4.323], [0.873, 8.22, 9.266], [1.287, 5.567, 0.954], [5.302, 5.171, 6.075], [5.865, 0.306, 1.538], [9.543, 3.908, 7.226], [8.395, 5.833, 5.271], [9.512, 4.379, 2.485], [8.36, 9.915, 2.991], [3.289, 0.735, 8.668], [6.636, 5.242, 8.762], [5.779, 7.851, 7.301], [6.818, 0.676, 5.362], [9.624, 10.225, 9.547], [6.48, 9.593, 9.747], [3.869, 8.247, 9.732], [0.253, 1.719, 1.752], [6.998, 3.462, 5.733], [3.022, 6.86, 2.01], [6.723, 4.368, 1.325], [8.557, 6.753, 2.151], [4.239, 2.529, 2.072], [0.347, 9.164, 2.053], [2.885, 0.326, 1.268], [5.349, 2.407, 9.692], [5.836, 7.447, 1.709]]}}, "structure_relaxed_by_dft": {"cubic_cell_side_angstrom": 10.286, "positions_angstrom": {"B": [[7.906, 8.561, 5.486], [9.513, 2.484, 9.431], [2.397, 5.731, 5.633], [8.255, 1.734, 7.43], [7.71, 9.637, 7.601]], "N": [[1.879, 1.746, 1.152], [8.673, 8.381, 2.226], [0.61, 8.239, 3.474], [6.318, 3.972, 9.853], [0.312, 6.549, 8.968], [4.047, 5.807, 5.176], [5.092, 0.757, 5.663], [4.015, 2.882, 0.382], [9.726, 5.581, 1.091], [6.184, 8.982, 1.072], [8.756, 7.486, 5.176], [7.687, 9.67, 4.592], [9.473, 5.268, 6.377], [0.455, 3.269, 2.678], [9.551, 3.879, 9.022], [8.036, 3.08, 7.04], [4.332, 0.787, 2.137], [7.257, 8.5, 6.831], [7.247, 2.223, 4.622], [3.357, 7.727, 3.397], [1.801, 4.486, 4.918], [0.16, 9.087, 0.293], [4.641, 1.785, 8.262], [1.563, 6.989, 5.352], [6.876, 5.104, 5.223], [2.535, 7.518, 8.888], [5.749, 3.265, 2.291], [8.095, 3.588, 2.085], [6.098, 0.947, 10.241], [5.415, 3.503, 6.356], [7.623, 0.614, 6.904], [2.372, 5.101, 7.146], [9.685, 1.611, 0.234], [6.994, 6.1, 1.517], [7.18, 0.794, 2.464], [9.899, 0.371, 2.62], [2.27, 5.287, 2.306], [4.293, 7.175, 0.881], [9.256, 5.75, 3.57], [1.864, 4.602, 9.934], [3.319, 9.931, 10.016], [5.358, 8.547, 8.815], [8.014, 9.566, 9.038], [5.695, 6.043, 7.573], [4.742, 8.252, 5.909]], "O": [[9.245, 1.522, 8.38], [3.219, 2.954, 3.242], [2.962, 2.393, 6.234], [1.681, 7.17, 1.048], [0.51, 2.938, 6.819], [3.194, 10.083, 7.354], [7.919, 6.046, 9.174], [5.818, 7.382, 3.377], [0.297, 9.486, 8.28], [1.995, 9.582, 2.086], [2.144, 1.925, 8.871], [2.654, 9.698, 4.937]], "Si": [[3.934, 9.779, 5.933], [4.511, 2.128, 6.598], [9.423, 5.491, 9.568], [1.9, 3.617, 6.355], [1.976, 3.977, 3.354], [2.381, 2.9, 10.181], [7.124, 2.42, 2.941], [0.021, 7.084, 4.548], [4.578, 7.265, 4.466], [1.91, 5.866, 8.579], [2.07, 8.317, 4.315], [0.868, 8.222, 9.232], [1.266, 5.573, 0.949], [5.29, 5.158, 6.07], [5.858, 0.307, 1.548], [9.54, 3.888, 7.227], [8.4, 5.827, 5.296], [9.504, 4.377, 2.494], [8.354, 9.904, 2.98], [3.284, 0.734, 8.658], [6.583, 5.256, 8.779], [5.756, 7.836, 7.294], [6.824, 0.672, 5.353], [9.608, 10.236, 9.51], [6.473, 9.57, 9.744], [3.86, 8.246, 9.72], [0.254, 1.719, 1.755], [7.01, 3.461, 5.742], [3.006, 6.86, 2.009], [6.711, 4.356, 1.322], [8.547, 6.739, 2.141], [4.227, 2.523, 2.071], [0.338, 9.153, 2.033], [2.88, 0.328, 1.272], [5.35, 2.393, 9.683], [5.82, 7.432, 1.706]]}}, "run_times": ["melt and quench on the learned potential PET-MAD-S 1.6 (with VASP's single points, to correct its pressure), 6 runs (98 atoms): 4,771 to 10,368 s each on 4 vCPUs (AMD EPYC, Intel Xeon).", "r²SCAN+rVV10 relaxation in VASP, 6 runs (98 atoms): 170 to 352 s each on 16 vCPUs (AMD EPYC, Intel Xeon).", "r²SCAN response to a field in VASP, 4 runs (98 atoms): 615 to 1,773 s each on 16 vCPUs (AMD EPYC, Intel Xeon).", "r²SCAN+rVV10 force constants in VASP, 4 runs (98 atoms): 385 to 638 s each on 16 vCPUs (AMD EPYC, Intel Xeon).", "r²SCAN+rVV10 elastic constants in VASP, 6 runs (98 atoms): 385 to 1,009 s each on 16 vCPUs (AMD EPYC, Intel Xeon).", "HSE06 levels in VASP, 4 runs (98 atoms): 88 to 160 s each on 16 vCPUs (AMD EPYC).", "r²SCAN optical spectrum in VASP, 4 runs (98 atoms): 206 to 842 s each on 16 vCPUs (AMD EPYC, Intel Xeon)."]}